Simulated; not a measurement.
{"material": "amorphous SiO₂/largely crystalline HfO₂ with an oxide layer of 50% La and 50% Pm", "family": "dipole layers between amorphous silica and largely crystalline hafnia", "design": {"dopant": "La", "codopant": "Pm", "share": 50}, "added_cations_1e14_per_cm2": {"La": 3.63, "Pm": 3.63}, "method": "Learned potentials made this structure. NEP89 quenched the two films, and PET-MAD relaxed them, and then, with every mass set to 25 u, melted the middle of the stack at 5000 K, held it at 3200 K for 4.5 ps, cooled it to 1400 K in 9 ps and then to 100 K, and relaxed it. r²SCAN in our DFT code at 500 eV (PAW, Γ point, dipole correction) then relaxed it for up to 12 steps, towards 0.12 eV/Å. Atoms tagged 0 stayed where the potentials put them, and those tagged 2 moved as one body. The undoped stacks' and crystalline oxides' values were calculated beforehand in our DFT code, with the same PAW files. A threshold shift is the vacuum step of a blank, which is the same stack with a layer of HfO₂, less this stack's. The learned potential is poor for open 4f shells, so it melted La in place of Pm, and only the DFT relaxation tells the two apart. There Pm is trivalent, with its 4f electrons held in the core, so their levels are left out of the gap.", "check_against_measurements": "This method missed its check: for six elements, differences between mean shifts were 0.32 V off, where 0.25 was allowed and predicting no change gives 0.44. That supports a large change's direction, and not its size. The other quantities are unchecked. No measured shift was compared for Pm.", "limits": "There is no silicon channel, gate metal or fixed charge, and the layer was put at the interface by hand. The potentials have no explicit long-range electrostatics. PET-MAD's energies favour large dipoles more than r²SCAN's do, so it probably exaggerates differences between layers. The slab's free faces can set its gap. The melt's height is fixed by an assumed volume for each oxide, which the added thickness mostly repeats.", "note": "This is one small glass. Its step scatters from glass to glass by 0.6 to 1.2 V, depending on the layer, so only the mean of many is a prediction. A state's shares are as our DFT code divides it among the atoms, and another division would give other shares.", "caution": "Some of these results are doubtful; see the notes after them.", "zero_of_the_shifts": "The blank only adds HfO₂ to HfO₂, which should shift nothing, yet its vacuum step lies 0.26 ± 0.05 V from that of the stack with no layer, for an unknown cause. So the zero of these shifts is unsure by about that much, and those from the blank were mostly more negative than the measured ones.", "threshold_shift_of_all_cells_V": {"mean": -0.675, "standard_error": 0.064, "cells": 128, "mean_from_the_stack_with_no_layer": -0.411}, "r2SCAN": {"vacuum_step_hafnia_less_silica_eV": 0.374, "slab_gap_eV": 3.465, "highest_filled_state_shares": {"Si": 0.0, "O": 0.95, "Hf": 0.04, "La": 0.0, "Pm": 0.0}, "lowest_empty_state_shares": {"Si": 0.03, "O": 0.12, "Hf": 0.0, "La": 0.85, "Pm": 0.0}, "threshold_shift_V": -1.767, "largest_force_left_eV_per_angstrom": 0.463, "dopants": {"La": {"effective_coordination_number": 5.03, "oxygen_bond_angstrom": 2.378, "share_of_its_oxygens_on_Si": 0.4, "share_of_its_oxygens_on_Hf": 0.6}, "Pm": {"effective_coordination_number": 5.27, "oxygen_bond_angstrom": 2.339, "share_of_its_oxygens_on_Si": 0.37, "share_of_its_oxygens_on_Hf": 0.63}}, "Si_O_Si_bridges": 41, "oxygens_on_one_Si": 14, "O_O_bonds": 0}, "structure_from_the_learned_potentials": {"cell_angstrom": [10.5, 10.5, 30.0], "elements": "Si O O O O O O O O O Si Si O Si O O O O O Si O O Si Si Si O O Si O O O O O Si Si Si Si O O O Si O Si O O Si O Si O O O O O O O Si Si O O Si O Si Si O O Si O O O O O Si Hf Hf O Hf Hf O O O Hf O Hf O O O O O O O O O O O Hf Hf O O O O O O O O O O O Hf O O O Hf O Hf Hf O Hf O O Hf O Hf Hf O O Hf O O Hf O O Hf Hf O Hf O O O Hf O Hf O O Hf O O O O O O La O O O O La Pm La Pm Pm O La O Pm", "tags": "01001000000011111010000110011010001111010101011010101011001001100001111011121212221222222221112211222112122112121211121212221112211121211112122111111111111111111111", "positions_angstrom": [[1.001, 0.464, 6.488], [0.581, 6.854, 15.42], [0.733, 9.462, 5.861], [10.414, 1.648, 6.146], [10.263, 9.492, 16.53], [9.079, 9.995, 8.825], [3.467, 5.588, 7.7], [7.79, 6.24, 5.5], [2.524, 7.428, 5.875], [0.857, 7.606, 7.813], [3.625, 1.691, 6.952], [9.263, 5.832, 6.083], [7.599, 0.057, 16.716], [4.48, 9.736, 12.186], [7.519, 1.321, 12.959], [9.906, 2.298, 12.345], [7.081, 6.455, 11.868], [1.061, 4.887, 8.05], [3.045, 9.013, 12.464], [0.24, 6.236, 8.443], [2.949, 3.075, 7.438], [9.174, 3.035, 8.18], [0.988, 7.881, 6.21], [8.076, 5.221, 11.562], [0.561, 2.482, 11.216], [4.939, 6.402, 5.552], [7.831, 2.153, 6.122], [5.342, 4.764, 16.119], [0.296, 6.542, 10.004], [4.55, 7.909, 7.632], [4.653, 2.052, 10.303], [6.599, 3.22, 8.18], [0.977, 0.293, 8.094], [2.572, 4.368, 8.313], [8.254, 2.376, 12.061], [0.032, 0.053, 9.379], [0.442, 5.588, 11.355], [7.498, 8.895, 10.639], [10.41, 6.859, 5.49], [5.573, 8.509, 12.355], [3.802, 6.824, 6.667], [7.926, 2.336, 10.426], [9.294, 2.764, 6.556], [8.022, 4.829, 9.962], [5.089, 1.95, 6.284], [6.462, 7.79, 11.226], [3.002, 4.095, 9.825], [7.906, 3.385, 9.157], [3.611, 9.364, 20.731], [3.947, 0.714, 8.185], [4.645, 0.455, 13.175], [9.305, 6.053, 7.707], [0.712, 9.491, 10.364], [6.349, 5.993, 7.662], [0.042, 1.523, 10.038], [3.524, 3.045, 10.999], [7.565, 9.588, 9.156], [6.233, 4.165, 5.725], [1.741, 6.248, 11.998], [6.339, 5.727, 6.055], [6.504, 0.295, 8.93], [4.956, 0.688, 9.471], [8.682, 9.346, 16.905], [2.498, 0.951, 6.04], [7.126, 8.416, 8.137], [6.422, 2.822, 6.593], [9.533, 4.225, 5.83], [9.523, 5.782, 12.103], [5.53, 7.283, 9.954], [4.107, 3.913, 12.178], [4.464, 9.992, 10.51], [5.906, 7.376, 8.367], [0.025, 0.248, 19.293], [8.838, 2.852, 20.391], [5.179, 6.68, 18.515], [8.843, 7.014, 24.081], [5.305, 8.114, 20.283], [1.839, 8.268, 22.497], [3.603, 6.85, 20.536], [1.842, 0.294, 22.691], [3.592, 9.68, 22.98], [5.342, 8.268, 22.499], [3.636, 5.39, 19.125], [0.095, 5.864, 24.504], [3.592, 3.058, 24.452], [8.842, 5.542, 22.695], [0.092, 8.304, 24.453], [5.34, 3.018, 22.495], [7.088, 3.056, 24.451], [7.091, 8.307, 24.456], [3.593, 0.617, 24.505], [6.748, 5.1, 16.933], [7.082, 4.106, 20.823], [8.793, 9.401, 18.602], [3.592, 4.429, 22.98], [0.092, 9.679, 22.983], [7.964, 7.99, 16.336], [5.257, 4.082, 19.023], [0.093, 3.056, 24.45], [7.091, 0.617, 24.51], [1.842, 3.019, 22.495], [9.912, 6.793, 17.918], [0.144, 4.079, 20.714], [3.593, 5.867, 24.508], [3.581, 1.621, 20.395], [8.841, 8.269, 22.499], [5.344, 0.293, 22.691], [0.315, 5.227, 18.918], [0.476, 6.657, 20.439], [5.341, 5.543, 22.692], [5.558, 9.291, 18.613], [7.092, 9.679, 22.985], [0.171, 9.401, 20.851], [1.844, 7.014, 24.079], [7.108, 0.265, 19.105], [1.509, 9.228, 18.716], [2.118, 3.519, 16.594], [8.841, 0.292, 22.696], [1.503, 1.447, 18.764], [5.343, 1.764, 24.079], [6.891, 6.755, 20.33], [8.842, 1.765, 24.08], [5.342, 7.014, 24.081], [7.09, 5.868, 24.505], [2.06, 4.006, 18.802], [1.132, 7.926, 16.983], [5.574, 1.47, 18.642], [0.093, 0.617, 24.506], [1.843, 1.766, 24.079], [0.274, 4.308, 16.981], [8.879, 1.447, 18.88], [1.933, 8.059, 20.368], [7.091, 4.43, 22.98], [2.624, 1.622, 16.348], [0.093, 4.43, 22.98], [2.051, 6.591, 18.369], [6.978, 9.442, 20.763], [0.049, 1.585, 20.811], [6.851, 5.239, 19.033], [1.845, 5.544, 22.689], [1.852, 2.679, 20.422], [3.588, 8.308, 24.451], [8.841, 3.018, 22.497], [5.327, 2.635, 20.416], [8.792, 4.523, 18.984], [5.073, 6.105, 15.187], [7.113, 1.607, 20.669], [7.781, 3.923, 12.466], [3.533, 4.164, 20.869], [2.055, 4.012, 14.723], [5.488, 8.13, 16.507], [5.49, 3.422, 15.252], [2.155, 2.199, 11.489], [4.809, 10.284, 15.81], [2.81, 8.665, 16.204], [3.321, 5.393, 13.694], [2.781, 10.47, 14.785], [8.944, 7.73, 20.274], [9.259, 5.811, 15.934], [6.302, 1.307, 14.922], [3.863, 4.646, 16.943], [2.362, 8.141, 10.477], [0.497, 4.066, 10.828], [3.552, 0.306, 18.35]]}, "structure_after_r2SCAN": {"cell_angstrom": [10.5, 10.5, 30.0], "elements": "Si O O O O O O O O O Si Si O Si O O O O O Si O O Si Si Si O O Si O O O O O Si Si Si Si O O O Si O Si O O Si O Si O O O O O O O Si Si O O Si O Si Si O O Si O O O O O Si Hf Hf O Hf Hf O O O Hf O Hf O O O O O O O O O O O Hf Hf O O O O O O O O O O O Hf O O O Hf O Hf Hf O Hf O O Hf O Hf Hf O O Hf O O Hf O O Hf Hf O Hf O O O Hf O Hf O O Hf O O O O O O La O O O O La Pm La Pm Pm O La O Pm", "tags": "01001000000011111010000110011010001111010101011010101011001001100001111011121212221222222221112211222112122112121211121212221112211121211112122111111111111111111111", "positions_angstrom": [[1.001, 0.464, 6.488], [0.803, 6.078, 15.017], [0.733, 9.462, 5.861], [10.414, 1.648, 6.146], [10.524, 8.851, 15.984], [9.079, 9.995, 8.825], [3.467, 5.588, 7.7], [7.79, 6.24, 5.5], [2.524, 7.428, 5.875], [0.857, 7.606, 7.813], [3.625, 1.691, 6.952], [9.263, 5.832, 6.083], [7.838, -0.591, 16.167], [4.502, 9.664, 12.093], [7.558, 1.172, 12.858], [9.898, 2.308, 12.334], [7.125, 6.433, 11.87], [1.061, 4.887, 8.05], [3.064, 8.935, 12.337], [0.24, 6.236, 8.443], [2.949, 3.075, 7.438], [9.174, 3.035, 8.18], [0.988, 7.881, 6.21], [8.069, 5.16, 11.585], [0.567, 2.464, 11.214], [4.939, 6.402, 5.552], [7.831, 2.153, 6.122], [5.573, 4.238, 15.712], [0.223, 6.521, 9.998], [4.55, 7.909, 7.632], [4.644, 2.07, 10.314], [6.599, 3.22, 8.18], [0.977, 0.293, 8.094], [2.572, 4.368, 8.313], [8.246, 2.313, 12.038], [0.037, 0.026, 9.384], [0.416, 5.541, 11.33], [7.508, 8.873, 10.626], [10.41, 6.859, 5.49], [5.595, 8.456, 12.333], [3.802, 6.824, 6.667], [7.93, 2.312, 10.397], [9.294, 2.764, 6.556], [8.021, 4.816, 9.968], [5.089, 1.95, 6.284], [6.5, 7.745, 11.212], [2.998, 4.106, 9.81], [7.906, 3.385, 9.157], [3.848, 8.805, 20.233], [3.947, 0.714, 8.185], [4.645, 0.299, 13.171], [9.305, 6.053, 7.707], [0.711, 9.434, 10.332], [6.349, 5.993, 7.662], [0.037, 1.478, 10.059], [3.52, 3.094, 11.034], [7.565, 9.588, 9.156], [6.233, 4.165, 5.725], [1.731, 6.216, 11.919], [6.339, 5.727, 6.055], [6.504, 0.295, 8.93], [4.961, 0.718, 9.473], [8.947, 8.727, 16.4], [2.498, 0.951, 6.04], [7.126, 8.416, 8.137], [6.422, 2.822, 6.593], [9.533, 4.225, 5.83], [9.525, 5.694, 12.126], [5.554, 7.246, 9.947], [4.044, 4.032, 12.167], [4.507, 9.973, 10.462], [5.906, 7.376, 8.367], [0.289, -0.314, 18.825], [9.08, 2.266, 19.934], [5.403, 6.12, 18.105], [9.096, 6.428, 23.622], [5.543, 7.526, 19.849], [2.093, 7.683, 22.038], [3.828, 6.277, 20.104], [2.096, -0.292, 22.233], [3.845, 9.095, 22.522], [5.595, 7.683, 22.04], [3.869, 4.816, 18.694], [0.349, 5.279, 24.046], [3.845, 2.472, 23.993], [9.096, 4.956, 22.236], [0.346, 7.718, 23.995], [5.594, 2.432, 22.037], [7.342, 2.471, 23.992], [7.345, 7.721, 23.998], [3.847, 0.032, 24.046], [6.984, 4.673, 16.521], [7.309, 3.508, 20.365], [9.058, 8.837, 18.088], [3.846, 3.844, 22.522], [0.346, 9.093, 22.524], [8.243, 7.343, 15.884], [5.495, 3.502, 18.542], [0.346, 2.47, 23.991], [7.345, 0.031, 24.051], [2.096, 2.433, 22.037], [10.152, 6.24, 17.517], [0.383, 3.49, 20.271], [3.846, 5.281, 24.049], [3.856, 1.048, 19.959], [9.095, 7.683, 22.04], [5.598, -0.293, 22.232], [0.552, 4.641, 18.522], [0.711, 6.097, 20.016], [5.594, 4.958, 22.233], [5.812, 8.714, 18.201], [7.345, 9.094, 22.526], [0.45, 8.832, 20.357], [2.097, 6.428, 23.62], [7.363, -0.324, 18.672], [1.807, 8.647, 18.176], [2.308, 2.892, 16.255], [9.095, -0.293, 22.237], [1.792, 0.854, 18.356], [5.596, 1.179, 23.62], [7.128, 6.177, 19.916], [9.095, 1.179, 23.622], [5.595, 6.429, 23.622], [7.344, 5.282, 24.046], [2.294, 3.438, 18.399], [1.34, 7.266, 16.528], [5.847, 0.89, 18.186], [0.346, 0.031, 24.047], [2.097, 1.18, 23.62], [0.438, 3.679, 16.65], [9.13, 0.88, 18.4], [2.172, 7.489, 19.898], [7.344, 3.844, 22.522], [2.868, 1.014, 16.067], [0.347, 3.844, 22.521], [2.267, 5.994, 17.935], [7.249, 8.86, 20.308], [0.277, 1.004, 20.348], [7.072, 4.678, 18.621], [2.098, 4.958, 22.23], [2.108, 2.087, 19.988], [3.842, 7.722, 23.992], [9.095, 2.433, 22.038], [5.595, 2.069, 19.961], [9.012, 3.997, 18.552], [5.298, 5.542, 14.765], [7.378, 1.016, 20.218], [7.757, 3.85, 12.461], [3.799, 3.577, 20.413], [2.162, 3.417, 14.435], [5.77, 7.516, 16.097], [5.873, 2.79, 15.11], [2.16, 2.195, 11.435], [4.9, 9.651, 15.686], [2.998, 7.696, 15.485], [3.026, 5.367, 13.886], [2.957, 9.841, 14.648], [9.182, 7.17, 19.817], [9.386, 5.165, 15.706], [6.388, 0.726, 14.775], [4.045, 4.133, 16.485], [2.334, 8.039, 10.416], [0.472, 4.036, 10.766], [3.859, -0.271, 18.053]]}, "notes_on_the_results": {"known_limit": "Where our DFT code holds a lanthanide's 4f shell in the core, it uses pslibrary's PAW files with an added f projector. That projector was set by agreement with VASP, so a repeat in VASP isn't wholly independent. "}, "run_times": ["melt and quench of 2 cells with the learned potential PET-MAD, 64 runs (164 atoms): 2,078 to 4,706 s each on 4 vCPUs (AMD EPYC, Intel Xeon).", "r²SCAN relaxation in our DFT code, 128 runs (164 atoms): 149 to 1,070 s each on 16 vCPUs (AMD EPYC, Intel Xeon).", "HSE06 single point in our DFT code, 4 runs (164 atoms): 526 to 915 s each on 16 vCPUs (AMD EPYC, Intel Xeon)."]}